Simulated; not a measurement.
{"formula": "Cs2RbCo2F7", "space_group": "Imm2", "property": "relaxed structure and formation energy", "method": {"name": "r²SCAN+U (U = 2.3 eV on Co)", "program": "dft", "known_error": "On oxides and halides with a U in our tests, it missed measured formation enthalpies by 0.03 eV per atom and volumes by 1% on average. Its competing phases and elements may have used any of our builds. Put on one zero, their energies agreed within 0.13 meV per atom in nine of ten, but about one magnetic run in fifty ended in another state."}, "notes": ["A learned potential took the relaxation's first steps, and DFT finished it. No distortion of lower symmetry was looked for, except any that an order of spins or orbitals brings, so the crystal may be unstable against one.", "The hull is built from a list of measured and predicted phases of these elements, in the same method. Most of those were relaxed by a learned potential and then loosely by DFT, which in a few left the potential's cell as it was.", "The energies of the metals with a U, and of O₂, F₂ and Cl₂, each have a shift that is fitted to measured formation enthalpies.", "In our tests on fluorides of Cr and Co, the method favoured the metal's higher valence by about 0.2 eV per metal atom, which bears on the energy above the hull.", "A label such as F1 counts that element's sites, in the structure's order.", "The formation energy is relative to bcc Cs, bcc Rb, Co's fitted energy and F₂'s fitted energy.", "Our list of phases has no other structure of this formula, so none was compared.", "Its gap is called direct or indirect in the zone of the magnetic cell, which is twice as large as the crystal's primitive cell and folds its bands.", "In our tests on five chlorides and bromides, the gap in r²SCAN with a U was up to 1.5 eV too narrow. We have tested no fluoride, whose gap may be several eV too narrow.", "r²SCAN+U can choose the wrong magnetic order, or give one to a crystal that really has none.", "With a U, an order of the d orbitals can distort a crystal far more than it really does."], "caution": "Some of these results are doubtful; see the notes after them.", "structure": {"cell": {"a": 4.195, "b": 22.889, "c": 4.195}, "sites": [["Cs", "4d", 0, 0.1844, 0], ["Rb", "2a", 0, 0, 0.0033], ["Co", "4d", 0, 0.4109, 0.0009], ["F", "2b", 0, 0.5, 0.9983], ["F", "4d", 0, 0.0887, 0.5014], ["F", "4d", 0, 0.3227, 0.0025], ["F", "4d", 0, 0.4113, 0.5011]], "relaxed_in": "r²SCAN+U (U = 2.3 eV on Co)", "before_relaxation": {"source": "a calculated one from the Alexandria database", "space_group": "I4/mmm", "cell": {"a": 4.264, "c": 23.233}, "sites": [["Cs", "4e", 0, 0, 0.1833], ["Rb", "2a", 0, 0, 0], ["Co", "4e", 0, 0, 0.411], ["F", "2b", 0, 0, 0.5], ["F", "4e", 0, 0, 0.3232], ["F", "8g", 0, 0.5, 0.0886]]}}, "values": {"formation_energy_eV_per_atom": -2.713, "energy_above_hull_meV_per_atom": 3, "band_gap_eV": 3.93, "gap_is_direct": true, "least_direct_gap_eV": 3.93, "density_g_per_cm3": 4.96, "volume_Å3_per_atom": 16.79, "magnetic_order": "antiferromagnetic", "kind_of_order_is_decided_in_this_method": true, "net_moment_μB_per_formula_unit": 0.0, "dimensions_of_bonding": 3, "is_polar": false, "nearest_neighbours_Å": {"Co–F": 2.02, "Rb–F": 2.91, "Cs–F": 2.96}, "neighbours": {"Cs": "9 F at 2.96 to 3.17 Å", "Rb": "12 F at 2.91 to 2.98 Å [RbF₁₂ cuboctahedron]", "Co": "6 F (1 at 2.02, 1 at 2.04 and 4 at 2.10 Å) [CoF₆ octahedron]", "F1": "2 Co at 2.04 Å (179° apart) and 4 Rb (2 at 2.95 and 2 at 2.98 Å)", "F2 and F4": "2 Co at 2.10 Å (179° apart), 2 Rb at 2.91 to 2.92 Å and 2 Cs at 3.03 to 3.04 Å", "F3": "1 Co at 2.02 Å and 5 Cs (2 at 2.96, 2 at 2.98 and 1 at 3.17 Å)"}, "shortest_distances_of_other_pairs_Å": {"Rb–Co": 3.59, "Cs–Co": 3.68}, "lowest_mixture_of_other_formulas": [{"formula": "Cs2CoF4", "space_group": "I4/mmm", "share_of_atoms": 0.583, "formation_energy_eV_per_atom": -2.742, "structure_is_by_analogy": true}, {"formula": "RbCoF3", "space_group": "Pm-3m", "share_of_atoms": 0.417, "formation_energy_eV_per_atom": -2.68, "structure_is_by_analogy": true}], "energy_above_that_mixture_meV_per_atom": 3}, "notes_on_the_results": {"notes": ["The crystal's structure is within 0.1 Å of space group I4/mmm.", "The crystal's relaxation began in space group I4/mmm with 12 atoms in the primitive cell, and didn't keep that symmetry.", "Through its 6 F, Co shares corners with 5 Co (Co–F–Co 179°). That count leaves out Cs and Rb.", "Occupations of the d shells' natural orbitals, out of 1 for each spin, with U = 2.3 eV on Co: Co, majority 1.00 × 4, 0.99 and minority 1.00 × 2, 0.09, 0.08, 0.03.", "The electrons with a U may settle in several states, and this is the lowest that a search found in this cell. The orbitals with a U have less symmetry than the starting structure, and the atoms were free to follow."]}, "run_times": {"relaxation_and_ground_state": ["The learned potential PET-OMat, first guess at the structure, which DFT may not use (12 atoms): 6 s on 4 vCPUs (AMD EPYC).", "r²SCAN+U single point (12 atoms, 49 k-points, spin-polarised): 28 s on 4 vCPUs (Intel Xeon).", "r²SCAN+U search for the lowest filling of the orbitals, 3 runs (spin-polarised, light settings): from 42 s (24 atoms, 9 k-points) to 6.8 min (12 atoms, 20 k-points) on 4 vCPUs (Intel Xeon), summing to 11 min.", "r²SCAN+U single point, 10 runs (12 atoms): from 15 s (49 k-points, light settings) to 59 s (49 k-points, spin-polarised) on 4 vCPUs (Intel Xeon), summing to 5.1 min.", "r²SCAN+U single point, 10 runs (24 atoms, spin-polarised, light settings): from 6 s (30 k-points) to 28 s (36 k-points) on 16 vCPUs, summing to 2.6 min.", "r²SCAN+U relaxation (12 atoms, 49 k-points, spin-polarised, 5 steps): 44 s on 4 vCPUs (Intel Xeon).", "r²SCAN+U relaxation, 4 runs (spin-polarised): from 14 s (12 atoms, 49 k-points, 2 steps) to 2.1 min (24 atoms, 112 k-points, 4 steps) on 16 vCPUs, summing to 3.5 min.", "r²SCAN+U single point with band energies, 2 runs (24 atoms, 112 k-points, spin-polarised): 73 s (bands at 33 k-points) and 1.7 min (bands at 108 k-points) on 16 vCPUs (Intel Xeon).", "Together these used 3.6 vCPU-hours."]}}